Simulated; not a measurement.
{"formula": "Y8ZnGe3Te4", "space_group": "R-3m", "property": "orbital make-up of the electronic states", "method": {"name": "r²SCAN+rVV10, with Löwdin's projections of the states", "program": "our DFT code", "known_error": "In our tests on 61 crystals, our DFT code and VASP agreed within 0.05 eV on a centre and 1 point on a share nine times in ten, but another choice of orbitals often changes a share by 10 to 60% of itself, and typically moves a centre by 0.1 eV, or by 0.3 for an early metal's d and 0.7 for a metal's p."}, "notes": ["Our DFT code projects the states on free atoms' orbitals, made orthogonal by Löwdin's method, and our own script averages over energy, so counts and shares are approximate.", "A shell's centre is the mean energy of the middle 80% of its filled states, over all its element's atoms, and its marks are the means around their 10% and 90% points. Its count includes its share of the bonds, so a formally empty shell has one too.", "In our tests against measurement (in arXiv:1505.05245 and arXiv:2007.11150), r²SCAN put the d states of Zn and Cd 1.6 to 3.2 eV too high.", "Energies are from the Fermi level, and states are counted down to −17 eV. A shell may have gaps between its marks, so its centre is a mean and needn't be a level. Weight in a distant band can pull a mark far out, and the centre too.", "Densities of states are of both spins, and are converged to about 5%, except beside narrow peaks and in dips. Those at the Fermi level are averaged over about 0.1 eV, so beside a steep edge they take in its tail.", "The rest of the states lies in shells that aren't named, such as most elements' outer s, or in no orbital, as between the atoms. Most metals' empty p shells aren't projected on, so their neighbours' counts and shares take in part of that weight.", "The d shell of Y is wide enough to take in part of the neighbours' states, so its weight in the filled states and at the Fermi level can be too high.", "These states are calculated without spin–orbit coupling, which would split Te 5p.", "The remaining notes are on the crystal's structure and ground state.", "r²SCAN+rVV10 can give a metal moments that are too large, or that the real one lacks, and can choose the wrong order."], "values": {"filled_shells": {"Y 4d": {"electrons_per_atom": 2.1, "centre_eV": -2.4, "lower_mark_eV": null, "upper_mark_eV": -0.4}, "Zn 3d": {"electrons_per_atom": 9.9, "centre_eV": -7.3, "lower_mark_eV": -7.4, "upper_mark_eV": -7.2}, "Ge 4s": {"electrons_per_atom": 1.4, "centre_eV": -8.01, "lower_mark_eV": -8.3, "upper_mark_eV": -7.0}, "Ge 4p": {"electrons_per_atom": 3.3, "centre_eV": -1.58, "lower_mark_eV": -3.0, "upper_mark_eV": -0.8}, "Te 5s": {"electrons_per_atom": 1.6, "centre_eV": -12.02, "lower_mark_eV": -12.4, "upper_mark_eV": -11.4}, "Te 5p": {"electrons_per_atom": 4.6, "centre_eV": -3.67, "lower_mark_eV": -4.8, "upper_mark_eV": -2.3}}, "states_at_the_fermi_level_per_eV_per_atom": 0.35, "mean_states_per_eV_per_atom_in_ranges_from_the_fermi_level": {"−1.5 to 0 eV": 0.55, "−0.3 to 0 eV": 0.31, "0 to 0.3 eV": 0.36, "0 to 1.5 eV": 0.38}, "shares_at_the_fermi_level_percent": {"Y 4d": 76, "Ge 4p": 7, "Te 5p": 4, "the rest": 13}, "states_at_the_fermi_level_per_eV_per_atom_of_its_element": {"Y 4d": 0.53, "Zn 3d": 0.01, "Ge 4s": 0.002, "Ge 4p": 0.13, "Te 5s": 0.003, "Te 5p": 0.059}}, "structure": {"cell": {"a": 8.438, "c": 21.265}, "sites": [["Y", "6c", 0, 0, 0.2607], ["Y", "18h", 0.1635, 0.8365, 0.5917], ["Zn", "3a", 0, 0, 0], ["Ge", "9e", 0.5, 0, 0], ["Te", "3b", 0, 0, 0.5], ["Te", "9d", 0.5, 0, 0.5]], "relaxed_in": "r²SCAN+rVV10", "starting_structure": "a calculated one from the Alexandria database"}, "ground_state": {"method": "r²SCAN+rVV10", "program": "our DFT code", "energy_above_hull_meV_per_atom": 63, "magnetic_order": "antiferromagnetic"}, "notes_on_the_results": {"notes": ["Part of Y 4d lies far down, among the s bands, which pull its lower mark down to −7.3 eV, so that isn't given as a value.", "Within 1.5 eV of the Fermi level the density of states, per eV and atom and averaged over about 0.1 eV, is highest (0.98) at −1.40 eV. It stays above half of that from −2.12 to −0.58 eV, which reaches beyond those 1.5 eV. Within 1.5 eV of the Fermi level it is lowest (0.23) at +0.55 eV."]}, "run_times": {"this_property": ["Our DFT code, r²SCAN+rVV10 single point with density of states (32 atoms, 60 k-points, 384-point k-mesh for the density of states, spin-polarised): 13 min on 16 vCPUs (Intel Xeon)."]}}